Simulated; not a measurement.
{"formula": "Cs2RbPuCl6", "space_group": "P2_1/c", "property": "electric field gradients and quadrupole couplings", "method": {"name": "r²SCAN+U (U = 1 eV on Pu)", "program": "dft", "known_error": "In our tests on 74 crystals, none a known magnet or with a U, 83 quadrupole couplings lay typically 10% from the measured ones, but small ones can be far off, and in four salts with nearly degenerate d orbitals Fe's Mössbauer splittings were mostly 1.6 to 3 times too large."}, "notes": ["The gradients are for atoms at rest. Vzz is the tensor's principal value of largest size. A coupling is the size of eQVzz/h, for the isotope's tabulated quadrupole moment Q (Stone, IAEA, INDC(NDS)-0833, 2021). A site's number counts its element's sites in the structure's order.", "Spin–orbit coupling is left out, which can move the gradients at and beside Pu. In our tests it moved some heavy elements' by next to nothing, and Bi's in Bi₂Se₃ by over half.", "The gradients are those of the magnetic state, whose order, uneven filling of the orbitals or slight distortion can give a site a gradient or an asymmetry that the structure's symmetry forbids. Where it makes a site's atoms differ, the largest is given. An NQR line leaves out the hyperfine field of that order, which would split it.", "The remaining notes are on the crystal's structure and ground state.", "With spin–orbit coupling a gap in r²SCAN+U is usually too narrow, so it needn't be nearer the real one than the gap without.", "r²SCAN+U can choose the wrong magnetic order, or give one to a crystal that really has none."], "caution": "Some of these results are doubtful; see the notes after them.", "structure": {"cell": {"a": 7.933, "b": 8.365, "c": 13.967, "beta": 125.22}, "sites": [["Cs", "4e", 0.2703, 0.0638, 0.7491], ["Rb", "2a", 0, 0, 0], ["Pu", "2d", 0.5, 0, 0.5], ["Cl", "4e", 0.1789, 0.0313, 0.2708], ["Cl", "4e", 0.2635, 0.682, 0.0443], ["Cl", "4e", 0.3752, 0.2281, 0.0512]], "relaxed_in": "r²SCAN+U (U = 1 eV on Pu)", "starting_structure": "a calculated one from the Alexandria database"}, "values": {"sites": {"Cs": {"Vzz_1e21_V_per_m2": -2.75, "asymmetry": 0.22, "isotope": "133Cs", "quadrupole_coupling_size_MHz": 0.228, "highest_NQR_line_MHz": 0.049}, "Rb": {"Vzz_1e21_V_per_m2": 0.95, "asymmetry": 0.2, "isotope": "87Rb", "quadrupole_coupling_size_MHz": 3.06, "highest_NQR_line_MHz": 1.54}, "Pu": {"Vzz_1e21_V_per_m2": null}, "Cl1": {"Vzz_1e21_V_per_m2": 3.34, "asymmetry": 0.21, "Vzz_axis": "towards a neighbouring Pu", "isotope": "35Cl", "quadrupole_coupling_size_MHz": 6.59, "highest_NQR_line_MHz": 3.32}, "Cl2": {"Vzz_1e21_V_per_m2": 2.01, "asymmetry": 0.44, "Vzz_axis": "towards a neighbouring Pu", "isotope": "35Cl", "quadrupole_coupling_size_MHz": 3.98, "highest_NQR_line_MHz": 2.05}, "Cl3": {"Vzz_1e21_V_per_m2": 3.57, "asymmetry": 0.3, "Vzz_axis": "towards a neighbouring Pu", "isotope": "35Cl", "quadrupole_coupling_size_MHz": 7.06, "highest_NQR_line_MHz": 3.58}}}, "ground_state": {"method": "r²SCAN+U", "program": "dft", "energy_above_hull_meV_per_atom": 8, "magnetic_order": "ferromagnetic", "kind_of_order_is_decided_in_this_method": false}, "notes_on_the_results": {"notes": ["In 10²¹ V/m², Vzz comes out as +5.48 (asymmetry 0.80) at Pu. That isn't given as a value, since the f shell may be partly filled, and this calculation can't be relied on for which of its orbitals are filled.", "By Löwdin's projections, Cl1's p orbital along the axis of Vzz holds 1.79 electrons, and the two across it 1.85 each on average; Cl2's p orbital along the axis of Vzz holds 1.82 electrons, and the two across it 1.85 each on average; Cl3's p orbital along the axis of Vzz holds 1.79 electrons, and the two across it 1.86 each on average. These counts move charge from anions to cations, so they compare only between sites with like neighbours, and to about 0.03 electron. In our tests an imbalance of under 0.2 electron followed the gradient poorly.", "Where the asymmetry is near 1, Vzz's sign and axis say little.", "The remaining notes are on the crystal's structure and ground state.", "Learned potentials relaxed some other structures of this formula and put them higher, and DFT didn't calculate them, so one may still be lower.", "The ground state's moments on plutonium are the spins alone, without the orbital moments that spin–orbit coupling brings. The real moments on plutonium, and their order, may be quite different, or they may vanish.", "The magnetic order is undecided, since the lowest states are too close to rank with confidence. The spins lie 7.9 Å or more apart and hardly couple, so they would be paramagnetic at all but the lowest temperatures.", "The electrons with a U may settle in several states, and this is the lowest that a search found in this cell."]}, "run_times": {"this_property": ["r²SCAN+U single point with electric field gradients (20 atoms, 60 k-points, spin-polarised): 65 s on 16 vCPUs (AMD EPYC).", "r²SCAN+U single point (20 atoms, 60 k-points, spin-polarised): 72 s on 16 vCPUs (Intel Xeon).", "Together these used 37 vCPU-minutes."]}}